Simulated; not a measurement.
{"property": "how strain changes a point defect's energies", "host": "rock-salt TiC", "formula": "TiC", "defect": "Mn on a site of Ti", "symbol": "Mn_Ti", "method": "Plane-wave PAW DFT, in a supercell of 128 sites with 6×6×6 k-points, Methfessel–Paxton smearing of 0.2 eV and the defect's own symmetry, at 0 K and without vibrations, dispersion or spin–orbit coupling. It started on that site and was rattled and relaxed, and no other site was searched. PBEsol relaxed the atoms to 0.005 eV/Å without strain, and to 0.01 at each strain of the series. r²SCAN and RPBE each moved the atoms again, without strain. Each method has its own lattice and elastic constants, and its cutoff's middle is 390 eV in PBEsol, 570 eV in r²SCAN and 390 eV in RPBE. Each relaxed cell was searched for lower electronic states of that symmetry. A strained one starts from the unstrained structure and magnetic order, so another form may come lower under strain. Dipoles come from the stress less the perfect supercell's, averaged over the defect's own symmetry.", "known_error": "On about 4×4×4 k-points the main method (PBEsol, or RPBE in Fe, Co and Ni) missed 63 measured volumes of solutes and vacancies in elemental metals by just over 25% of their mean size on average, with every clear sign right, which narrowly fails a mark that was set beforehand. It was worst in iron and for both vacancies that were checked, whose contractions came out about twice the measured ones. No compound was checked. The series' departures from straight lines depend on the k-mesh, and are unsure.", "definitions": "Strain and stress are positive in tension. The conventional cell's a lies along x and its b in the plane of x and y, and tensors are listed as xx, yy, zz, yz, xz and xy. The elastic dipole is minus the formation energy's slope in the strain, with the atoms' chemical potentials fixed. The relaxation volume is that energy's slope in the pressure, where 1 Å³ is 6.24 meV/GPa. It's the crystal's change of volume at a fixed number of sites. An atom's listed neighbours are only its nearest, and may leave out bonds that are over about a tenth longer. Under biaxial strain the crystal is a film on the named plane with a free face, and under uniaxial stress a bar along the named direction with free sides, both by linear elasticity.", "notes": [], "host_crystal": {"space_group": "Fm-3m", "a_b_c_Å": {"PBEsol": [4.293, 4.293, 4.293], "r²SCAN": [4.328, 4.328, 4.328], "RPBE": [4.359, 4.359, 4.359]}, "volume_per_atom_Å3": {"PBEsol": 9.89, "r²SCAN": 10.13, "RPBE": 10.36}, "bulk_modulus_GPa": {"PBEsol": 268, "r²SCAN": 263, "RPBE": 238}, "elastic_constants_in_PBEsol_GPa": {"C11": 556, "C12": 124, "C44": 173}}, "structure_in_PBEsol": {"point_group_within_0.04_Å": "m-3m", "in_words": "One Mn has 6 C at 2.11 Å, and lies on a site of Ti, which in the perfect crystal has 6 neighbours at a mean 2.15 Å. The largest moments, in μB, are 2.01 on Mn.", "nearest_atoms_Å": ["Mn 0.00 0.00 0.00", "C 2.11 0.00 0.00", "C 0.00 0.00 -2.11", "C 0.00 0.00 2.11", "C 0.00 -2.11 0.00", "C 0.00 2.11 0.00", "C -2.11 0.00 0.00"]}, "change_in_the_cell's_moment_μB": {"PBEsol": 2.4, "r²SCAN": 2.7, "RPBE": 2.5}, "guest's_moment_μB": {"PBEsol": 2.0, "r²SCAN": 2.6, "RPBE": 2.3}, "Bader_charges_and_volumes_in_PBEsol": "Mn +1.12 e and 8.6 Å³; the perfect host's C -1.66 e and 11.8 Å³; the perfect host's Ti +1.66 e and 8.0 Å³", "elastic_dipole_eV": {"PBEsol": [-5.5, -5.5, -5.5, 0.0, 0.0, 0.0], "r²SCAN": [-4.3, -4.3, -4.3, 0.0, 0.0, 0.0], "RPBE": [-4.5, -4.5, -4.5, 0.0, 0.0, 0.0]}, "relaxation_volume_Å3": {"PBEsol": -3.3, "r²SCAN": -2.6, "RPBE": -3.0}, "slopes_of_the_formation_energy": {"meV_per_%_of_biaxial_strain": {"(0 0 1)": {"PBEsol": 86, "r²SCAN": 65, "RPBE": 67}}, "meV_per_%_of_strain_under_uniaxial_stress": {"[1 0 0]": {"PBEsol": 35, "r²SCAN": 26, "RPBE": 27}}}, "agreement_of_the_methods": "Each of the defect's volumes and slopes has 3 methods. Of the 3 that aren't close to zero, they agree on every sign, and their range is a median 25% of the largest size.", "series_in_PBEsol": {"hydrostatic_pressure": {"volume_change_%": [-1.5, 0.0, 1.5], "pressure_GPa": [4.15, 0.0, -3.89], "defect": {"change_in_formation_energy_meV": [-86, 0, 81], "mean_distance_from_Mn_to_its_6_nearest_C_Å": [2.097, 2.108, 2.12]}}, "biaxial_strain_on_(0 0 1)": {"strain_%": [-2.0, -1.0, 0.0, 1.0, 2.0], "stress_GPa": [-14.02, -6.61, 0.0, 5.9, 11.16], "volume_change_per_unit_strain": 1.55, "defect": {"change_in_formation_energy_meV": [-196, -92, 0, 81, 154], "mean_distance_from_Mn_to_its_6_nearest_C_Å": [2.085, 2.097, 2.108, 2.12, 2.132]}}, "uniaxial_stress_along_[1 0 0]": {"strain_%": [-1.0, 0.0, 1.0], "stress_GPa": [-5.38, 0.0, 4.84], "volume_change_per_unit_strain": 0.64, "defect": {"change_in_formation_energy_meV": [-37, 0, 33], "mean_distance_from_Mn_to_its_6_nearest_C_Å": [2.104, 2.108, 2.113]}}}, "run_times": ["PBEsol relaxation, in the DFT code (128 atoms): 70 s on 32 vCPUs (Intel Xeon).", "PBEsol relaxation and search for lower states of the perfect supercell, in the DFT code (128 atoms): 54 s on 32 vCPUs (AMD EPYC).", "PBEsol relaxation and search for lower states, in the DFT code (128 atoms): 140 s on 32 vCPUs (AMD EPYC).", "PBEsol relaxations and searches for lower states under strain of the perfect supercell, in the DFT code, 3 runs (128 atoms): 163 to 793 s each on 32 vCPUs (AMD EPYC).", "PBEsol relaxations and searches for lower states under strain, in the DFT code, 3 runs (128 atoms): 359 to 1,087 s each on 32 vCPUs (AMD EPYC, AMD EPYC 9755, Intel Xeon).", "r²SCAN relaxation and search for lower states of the perfect supercell, in the DFT code (128 atoms): 175 s on 32 vCPUs (Intel Xeon).", "r²SCAN relaxation and search for lower states, in the DFT code (128 atoms): 269 s on 32 vCPUs (AMD EPYC).", "RPBE relaxation and search for lower states of the perfect supercell, in the DFT code (128 atoms): 79 s on 32 vCPUs (AMD EPYC).", "RPBE relaxation and search for lower states, in the DFT code (128 atoms): 315 s on 32 vCPUs (Intel Xeon)."]}